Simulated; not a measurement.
{"formula": "TlHgIrF6", "space_group": "P-31c", "property": "refractive index and optical absorption", "method": {"name": "r²SCAN by independent particles, moved to HSE06's gap, without excitons, local fields, phonons or spin–orbit coupling", "program": "dft", "known_error": "In our tests on 54 crystals with direct gaps over 1.2 eV, it missed the refractive index measured below the gap by 3% on average, while Abbe numbers were about a quarter too high, and absorption near the edge was often only half the measured."}, "notes": ["If p, d or f levels of Tl, Hg and Ir form a band edge, spin–orbit coupling mixes them, which can brighten a weak or forbidden transition, though not one that parity forbids.", "The onsets share the error of HSE06's gap. We have no test on such crystals, and in our tests on nine compounds of Pd, Pt or Ir without moments, none an oxide, fluoride or chloride, HSE06 missed the measured gap by 0.3 eV on average, either way.", "In our tests on five halides of Tl or Pb, HSE06's gap with the coupling was 0.4 to 1.0 eV narrower than the measured one.", "The remaining notes are on the crystal's structure and ground state.", "In our tests on compounds of Rh, Ir, Pd, Pt or Au with oxygen or a halogen, the gap in r²SCAN was typically 30 to 50% narrower than HSE06's, which may itself be too wide.", "With spin–orbit coupling a gap in r²SCAN is usually too narrow, so it needn't be nearer the real one than the gap without."], "caution": "Some of these results are doubtful; see the notes after them.", "structure": {"cell": {"a": 6.008, "c": 10.656}, "sites": [["Tl", "2b", 0, 0, 0], ["Hg", "2c", "1/3", "2/3", 0.25], ["Ir", "2d", "2/3", "1/3", 0.25], ["F", "12i", 0.0454, 0.3875, 0.6529]], "relaxed_in": "r²SCAN", "starting_structure": "a calculated one from the Alexandria database"}, "values": {"refractive_index_at_long_wavelengths": 1.89, "electronic_permittivity": 3.56, "refractive_index_at_589_nm": 2.16, "refractive_index_at_589_nm_by_polarisation": {"across c": 2.34, "along c": 1.74}, "birefringence_at_long_wavelengths": 0.279, "birefringence_at_589_nm": 0.595, "abbe_number": null, "onset_of_direct_absorption_at_1_per_μm_eV": 2.54, "onset_above_band_gap_eV": 0.22, "onset_of_direct_absorption_at_10_per_μm_eV": 2.58, "direct_absorption_at_589_nm_per_μm": 0, "efficiency_of_an_ideal_solar_cell_0.5_μm_thick_by_direct_absorption_percent": 8.5}, "ground_state": {"method": "r²SCAN", "program": "dft", "energy_above_hull_meV_per_atom": 44, "magnetic_order": "none"}, "notes_on_the_results": {"notes": ["Every transition is moved up by 1.11 eV, which makes the least direct gap 2.54 eV, as in HSE06. The band gap in HSE06 is 2.33 eV, and without phonons nothing is absorbed between the two.", "The transition across r²SCAN's least direct gap, at Γ, is weak: its Kane energy 2|p|²/m is 0.14 eV, as a mean over polarisations (0.21 across c and 0.00 along c). That is summed over the 4 transitions within about 0.03 eV of the lowest. The first transition at that point whose mean Kane energy is 1 eV or more lies 1.84 eV higher. But absorption is strong just above that gap, so the transition across the least direct gap doesn't describe the edge.", "The polarisations' onsets lie close together: their spread, from where one reaches 1 per μm to where all do, is 0.07 eV.", "Up to 10 eV, the mean ε₂, smoothed by 0.1 eV, has 5 peaks, of which the lowest in energy and the most prominent are 8.4 at 2.7 eV, 2.0 at 4.8 eV, 2.5 at 6.7 eV and 3.9 at 9.0 eV.", "The mean index rises by 1.0717 from 656 to 486 nm, for an Abbe number of 1.1, which doesn't count, since the crystal absorbs at or near those wavelengths.", "Sunlight (AM1.5G) offers 8.5 mA/cm² above the band gap of 2.33 eV, of which a film 500 nm thick on a mirror, with no reflection at its front, absorbs 4.6 by direct transitions. With only the radiative loss of a perfect absorber with that gap, a film's efficiency would be 8.5%.", "Spin–orbit coupling, which is left out, narrows the least direct gap by 0.40 eV, and may move the onsets by as much. A solar cell's efficiency could be far from this one."]}, "run_times": {"this_property": ["HSE06 single point with band energies (18 atoms, 48 k-points, bands at 4 k-points): 72 s on 16 vCPUs (Intel Xeon).", "r²SCAN single point with independent-particle optics (18 atoms, 75 k-points, 168 bands, k·p interpolation between the k-points): 90 s on 4 vCPUs (Intel Xeon).", "r²SCAN single point with independent-particle optics (18 atoms, 75 k-points, 1 k-point for the optics, 35 empty bands): 22 s on 4 vCPUs (Intel Xeon).", "Together these used 27 vCPU-minutes."]}}